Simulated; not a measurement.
{"formula": "CsRbSn2Cl6", "space_group": "C2/c", "property": "Bader charges", "method": {"name": "r²SCAN+rVV10, with Bader's analysis of the density", "program": "our DFT code", "known_error": "In our tests on over 100 crystals, our DFT code's and VASP's mean charges of an element differed by 0.01 e in the median, and by about 0.3 e at most, in perchlorates, where our DFT code's match a calculation with all the electrons."}, "notes": ["A Bader charge is not an oxidation state: in a salt it's usually smaller, and in an alloy it also counts how the atoms share the space.", "Our own script averages the atoms' charges, and gives any maximum of the density on a bond between two like atoms of a non-metal or metalloid to those atoms.", "The values leave out spin–orbit coupling.", "The remaining notes are on the crystal's structure and ground state.", "The gap of a halide in r²SCAN+rVV10 is typically 25 to 35% too narrow, by our tests."], "values": {"mean_charges_e": {"Cs": 0.88, "Rb": 0.88, "Sn": 1.23, "Cl": -0.71}, "mean_basin_volumes_Å3": {"Cs": 38.6, "Rb": 28.8, "Sn": 28.7, "Cl": 35.5}}, "structure": {"cell": {"a": 11.392, "b": 14.927, "c": 10.327, "beta": 120.71}, "sites": [["Cs", "4e", 0, 0.083, 0.25], ["Rb", "4e", 0, 0.7306, 0.25], ["Sn", "8f", 0.1419, 0.3972, 0.1964], ["Cl", "8f", 0.1055, 0.0955, 0.6293], ["Cl", "8f", 0.1608, 0.4582, 0.981], ["Cl", "8f", 0.1646, 0.2366, 0.133]], "relaxed_in": "r²SCAN+rVV10", "starting_structure": "a calculated one from the Alexandria database"}, "ground_state": {"method": "r²SCAN+rVV10", "program": "our DFT code", "energy_above_hull_meV_per_atom": 63, "magnetic_order": "none"}, "notes_on_the_results": {"notes": ["The basins leave out 11% of the cell, where the density is under 0.001 electrons per bohr³."]}, "run_times": {"this_property": ["Our DFT code, r²SCAN+rVV10 single point with Bader charges (20 atoms, 60 k-points): 27 s on 16 vCPUs (Intel Xeon)."]}}